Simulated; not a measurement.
{"formula": "Cs4U2V2O13", "space_group": "Pmmn", "property": "Bader charges", "method": {"name": "r²SCAN, with Bader's analysis of the density", "program": "our DFT code", "known_error": "In our tests on over 100 crystals, our DFT code's and VASP's mean charges of an element differed by 0.01 e in the median, and by about 0.3 e at most, in perchlorates, where our DFT code's match a calculation with all the electrons."}, "notes": ["Sites are numbered by element in the order of the structure's list, and are given only where an element's atoms differ by 0.05 e or more.", "A Bader charge is not an oxidation state: in a salt it's usually smaller, and in an alloy it also counts how the atoms share the space.", "Our own script averages the atoms' charges, and gives any maximum of the density on a bond between two like atoms of a non-metal or metalloid to those atoms.", "The values leave out spin–orbit coupling.", "The remaining notes are on the crystal's structure and ground state.", "Where empty 5f levels set the gap, that in r²SCAN can be far narrower than a hybrid functional's, and we haven't tested it against measurement.", "With spin–orbit coupling a gap in r²SCAN is usually too narrow, so it needn't be nearer the real one than the gap without."], "caution": "The crystal's structure or ground state is in some doubt; see the notes after the results.", "structure": {"origin_choice": 2, "cell": {"a": 8.449, "b": 13.66, "c": 7.189}, "sites": [["Cs", "2a", 0.25, 0.25, 0.2309], ["Cs", "2b", 0.25, 0.75, 0.8708], ["Cs", "4e", 0.25, 0.5542, 0.4877], ["U", "4c", 0, 0, 0], ["V", "4f", 0.0413, 0.25, 0.7148], ["O", "2a", 0.25, 0.25, 0.6688], ["O", "4e", 0.25, 0.5116, 0.9548], ["O", "4f", 0.5516, 0.25, 0.5142], ["O", "8g", -0.011, 0.1481, 0.8386], ["O", "8g", 0.0322, 0.0677, 0.2204]], "relaxed_in": "r²SCAN", "starting_structure": "a measured one from the Crystallography Open Database"}, "values": {"mean_charges_e": {"Cs": 0.89, "U": 3.02, "V": 2.25, "O": -1.09}, "charges_of_unlike_sites_e": {"O1": -1.16, "O2": -1.15, "O3": -0.99, "O4": -1.12, "O5": -1.04}, "mean_basin_volumes_Å3": {"Cs": 35.2, "U": 14.8, "V": 7.9, "O": 17.6}}, "ground_state": {"method": "r²SCAN", "program": "our DFT code", "energy_above_hull_meV_per_atom": 0, "magnetic_order": "none"}, "notes_on_the_results": {"notes": ["The remaining notes are on the crystal's structure and ground state.", "The ground state's band edges weren't searched for again with spin–orbit coupling, so its gap with that may be too wide."]}, "run_times": {"this_property": ["Our DFT code, r²SCAN single point with Bader charges (42 atoms, 48 k-points): 43 s on 16 vCPUs (AMD EPYC)."]}}